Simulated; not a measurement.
{"formula": "SrFe3(PO4)3", "space_group": "Imma", "property": "surface energy and band edges", "of": {"face": "(1 1 0)", "termination": "half a plane of Fe, with O at 0.61 Å beneath it as cut"}, "method": {"name": "r²SCAN+U (U = 2.5 eV on Fe) on a slab", "program": "dft", "known_error": "Magnets with a gap are untested, and on ten faces of other crystals ionisation energies were on average 0.8 eV too low in r²SCAN and 0.4 eV off in HSE06, and up to 1.7 and 1.1 too low. No slab in those tests had a U."}, "notes": ["The slab was started in the crystal's magnetic order, and no other was tried at the face.", "The band edges are the crystal's own, and leave out the face's states in the gap.", "The moments are sizes, for each element's outermost atoms, however deep those lie. Each is within a sphere whose radius is about 0.4 of its atom's shortest bond, so a change in that bond at the face changes the value by that alone.", "The cut leaves half of one plane on each side, and a face that ends in a whole plane can have very different values.", "The cut breaks 9.0 Fe–O (1.97 to 2.14 Å) and 3.6 Sr–O (2.69 Å) bonds per nm², for the two new faces together.", "The slab is bare and stoichiometric. A learned potential (PET-OMat) chose its cut and starting positions, from which r²SCAN+U relaxed it, with its middle held. A reconstruction may have been missed.", "The remaining notes are on the crystal's structure and ground state.", "In our tests on oxides, the gap in r²SCAN with a U missed measured ones by 0.5 eV on average, and was about as often too wide as too narrow.", "r²SCAN+U can choose the wrong magnetic order, or give one to a crystal that really has none."], "caution": "Some of these results are doubtful; see the notes after them.", "values": {"surface_energy_J_per_m2": 0.67, "ionisation_energy_eV": 5.55, "electron_affinity_eV": 4.66, "gap_at_face_eV": 0.65, "filled_surface_states_above_valence_top_eV": 0.24, "tensile_surface_stress_averaged_over_directions_N_per_m": 0.5, "outer_atoms_move_out_from_slab_middle_A": {"Fe": -0.6}, "moment_within_spheres_of_topmost_atoms_μB": {"Fe": 3.26}, "their_moment_within_spheres_in_the_crystal_μB": {"Fe": 4.03}}, "structure": {"cell": {"a": 10.484, "b": 13.47, "c": 6.542}, "sites": [["Sr", "4e", 0, 0.25, 0.4002], ["Fe", "4a", 0, 0, 0], ["Fe", "8g", 0.25, 0.6321, 0.25], ["P", "4e", 0, 0.25, 0.9052], ["P", "8g", 0.25, 0.0733, 0.25], ["O", "8h", 0, 0.1574, 0.0417], ["O", "8i", 0.1164, 0.25, 0.76], ["O", "16j", 0.1386, 0.0012, 0.796], ["O", "16j", 0.2103, 0.1363, 0.4329]], "relaxed_in": "r²SCAN+U (U = 2.5 eV on Fe)", "starting_structure": "a measured one from the Crystallography Open Database", "slab": {"atoms": 228, "thickness_A": 24.8, "surface_cell": {"a": 6.54, "b": 17.07, "gamma": 90.0}}}, "ground_state": {"method": "r²SCAN+U", "program": "dft", "energy_above_hull_meV_per_atom": 0, "magnetic_order": "antiferromagnetic"}, "notes_on_the_results": {"notes": ["A calculation of the band edges in HSE06 failed.", "In the slab's middle, the orbitals that have a U started from the crystal's own filling. Near its faces they went on from a thinner slab's, which had started from that too. The free atoms were slightly shaken. Some or all of the outer Fe ions ended in another filling than the crystal's. The outer ions' other fillings weren't searched, and one may lie lower.", "Another cut of this face, which the learned potential puts about as low or lower, wasn't calculated to the end or failed a check."]}, "run_times": {"this_property": ["The learned potential PET-OMat, first guess at the structure, which DFT may not use (76 atoms): 13 s on 4 vCPUs (Intel Xeon).", "The learned potential PET-OMat, screening and relaxations of candidate slabs, 6 runs: from 10 s (at most 96 atoms) to 13 min (at most 200 atoms, 5 faces) on 16 vCPUs, summing to 28 min.", "r²SCAN+U relaxation in a fixed cell, 8 runs (spin-polarised): from 6.1 min (76 atoms, 45 k-points, 6 steps) to 64 min (152 atoms, 8 k-points, cell with vacuum, 17 steps) on 16 vCPUs (AMD EPYC), summing to 3.3 h.", "r²SCAN+U relaxation in a fixed cell, 3 runs (spin-polarised, cell with vacuum): from 12 min (152 atoms, 18 k-points, 2 steps) to 22 min (228 atoms, 6 k-points, 8 steps) on 32 vCPUs (AMD EPYC), summing to 53 min.", "r²SCAN+U single point, 13 runs (spin-polarised): from 42 s (76 atoms, 36 k-points) to 14 min (228 atoms, 10 k-points, cell with vacuum) on 16 vCPUs (AMD EPYC), summing to 62 min.", "r²SCAN+U single point, 3 runs (spin-polarised, cell with vacuum): from 17 min (152 atoms, 36 k-points) to 2.9 h (228 atoms, 36 k-points) on 32 vCPUs, summing to 3.8 h.", "r²SCAN+U single point with band energies, 5 runs (spin-polarised): from 20 s (76 atoms, 8 k-points, bands at 1 k-point) to 37 min (228 atoms, 10 k-points, bands at 17 k-points, cell with vacuum) on 16 vCPUs (AMD EPYC), summing to 76 min.", "HSE06 single point with band energies (76 atoms, 4 k-points, bands at 4 k-points, spin-polarised): 1.8 min on 32 vCPUs (AMD EPYC).", "HSE06 single point, with its SCF unconverged, 4 runs (spin-polarised, cell with vacuum): from 22 min (76 atoms, 6 k-points) to 2.1 h (152 atoms, 3 k-points) on 32 vCPUs, summing to 4.5 h.", "HSE06 single point, out of memory (152 atoms, 4 k-points, spin-polarised, cell with vacuum): 3.0 min on 32 vCPUs (Intel Xeon).", "Together these used 395 vCPU-hours.", "These runs were for 4 cuts of its faces together."]}}